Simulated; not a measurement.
{"formula": "Ag3PdCl7", "space_group": "Cm", "property": "effective masses", "method": {"name": "r²SCAN+rVV10 without spin–orbit coupling or phonons, as the bare bands' conductivity masses, averaged over each edge's carriers at 300 K", "program": "The DFT code and BoltzTraP2 26.3.1"}, "notes": ["A carrier's mass is the harmonic mean over directions.", "The distance to the next band is the least at one k-point, among the states within 0.1 eV of the edge.", "Coordinates of k are in the reciprocal axes of the conventional cell.", "The remaining notes are on the crystal's structure and ground state.", "r²SCAN+rVV10 puts Cu's and Ag's filled d levels too high, so such a compound's gap is typically 1 to 2 eV too narrow, and can close."], "caution": "Some of these results are doubtful; see the notes after them.", "structure": {"cell": {"a": 11.539, "b": 7.388, "c": 7.445, "beta": 123.39}, "sites": [["Ag", "2a", 0, 0, 0], ["Ag", "4b", -0.0021, 0.2919, 0.5679], ["Pd", "2a", 0.4102, 0, 0.0436], ["Cl", "2a", 0.2965, 0, 0.2293], ["Cl", "2a", 0.5352, 0, 0.8794], ["Cl", "2a", 0.8976, 0, 0.5999], ["Cl", "4b", 0.0594, 0.2694, 0.2739], ["Cl", "4b", 0.2642, 0.2255, 0.8127]], "relaxed_in": "r²SCAN+rVV10", "starting_structure": "a calculated one from the Alexandria database"}, "values": {"electron_mass_mₑ": 1.2, "electron_masses_by_direction_mₑ": {"at 4° from the normal to the bc plane": 0.75, "along b": 1.4, "at 4° from c": 1.8}, "electron_density_of_states_mass_mₑ": 1.1, "effective_density_of_conduction_states_at_300_K_per_cm3": 3e+19, "conduction_bottom_at": "zone-boundary point k = (1, 0, −0.5)", "distance_to_the_next_conduction_band_eV": 0.46, "hole_mass_mₑ": 6.9, "hole_masses_by_direction_mₑ": {"at 16° from the normal to the bc plane": 5.7, "at 16° from c": 7.4, "along b": 7.8}, "hole_density_of_states_mass_mₑ": 14, "effective_density_of_valence_states_at_300_K_per_cm3": 1.3e+21, "valence_top_at": "Γ", "distance_to_the_next_valence_band_eV": 0.02}, "ground_state": {"method": "r²SCAN+rVV10", "program": "dft", "energy_above_hull_meV_per_atom": 60, "magnetic_order": "none"}, "notes_on_the_results": {"notes": ["With spin–orbit coupling the valence top is at a point near k = (0, 0.72, 0), so the holes' masses may differ from these.", "The gap of these bands, 0.38 eV, is well under HSE06's with spin–orbit coupling, 1.05, so their edges may be other states than the real ones, or have other shapes.", "The remaining notes are on the crystal's structure and ground state.", "The crystal's relaxation moved far from the starting structure."], "on_the_method": {"known_error": "We have no test on bands as narrow as its holes', whose masses depend strongly on the functional, and whose real carriers often hop as small polarons."}}, "run_times": {"this_property": ["r²SCAN+rVV10 single point with band energies, 5 runs (11 atoms, 100 k-points): from 13 s (bands at 68 k-points) to 39 s (bands at 291 k-points) on 16 vCPUs (Intel Xeon), summing to 2.5 min.", "r²SCAN+rVV10 single point with band energies (11 atoms, 100 k-points, bands at 1 k-point): 30 s on 4 vCPUs (Intel Xeon).", "BoltzTraP2, band interpolation and Boltzmann transport (11 atoms, 5 bands, 592 irreducible k-points): 7 s on 4 vCPUs (AMD EPYC).", "Together these used 42 vCPU-minutes."]}}